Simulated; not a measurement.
{"formula": "TiFeRuSi", "space_group": "F-43m", "property": "band gap under pressure", "method": {"name": "r²SCAN, from cells of slightly less and more volume with the shape and atoms relaxed, at 0 K", "program": "dft", "known_error": "In our tests of r²SCAN on nine mostly stiff crystals without moments, the gap's dE/d ln V was on average 1.0 eV from the measured one and its dE/dP 7 meV per GPa, though a soft crystal's error per GPa can be many times that."}, "notes": ["The remaining notes are on the crystal's structure and ground state.", "r²SCAN puts the magnetic metals Cr, Fe and Co too low in energy beside many of their compounds, so one that has been made can seem unstable, most of all where that element is among its competing phases.", "In an intermetallic compound, boride, carbide or silicide of a transition metal, the gap in r²SCAN can be too wide as well as too narrow."], "structure": {"cell": {"a": 5.821}, "sites": [["Ti", "4a", 0, 0, 0], ["Fe", "4c", 0.25, 0.25, 0.25], ["Ru", "4d", 0.75, 0.75, 0.75], ["Si", "4b", 0.5, 0.5, 0.5]], "relaxed_in": "r²SCAN", "starting_structure": "a calculated one from the Open Quantum Materials Database"}, "values": {"gap_slope_with_pressure_meV_per_GPa": -4.7, "gap_slope_with_log_volume_eV": 1.18, "least_direct_gap_slope_with_log_volume_eV": -1.12, "hydrostatic_bulk_modulus_GPa": 254}, "ground_state": {"method": "r²SCAN", "program": "dft", "energy_above_hull_meV_per_atom": 39, "band_gap_eV": 0.59, "magnetic_order": "none"}, "notes_on_the_results": {"notes": ["With 2% less and more volume (steps of 0.02 in ln V), and the shape and atoms relaxed, the pressure changes by +5.31 and −4.86 GPa, which is a bulk modulus of 254 GPa.", "The r²SCAN gap changes by −25 meV when squeezed and by +22 meV when stretched, so dE/d ln V is 1.18 eV and dE/dP is −4.7 meV per GPa.", "The least direct gap changes by +23 meV when squeezed and by −22 meV when stretched, so its dE/d ln V is −1.12 eV and its dE/dP is 4.4 meV per GPa."]}, "run_times": {"this_property": ["r²SCAN relaxation in a fixed cell, 3 runs (4 atoms, 9×9×9 k-mesh, 1 step): 5 to 7 s each on 4 vCPUs (AMD EPYC), summing to 19 s.", "r²SCAN single point with band energies, 3 runs (4 atoms, 432 k-points, bands at 33 k-points): 3 to 5 s each on 4 vCPUs (AMD EPYC), summing to 12 s.", "Together these used 2.1 vCPU-minutes."]}}